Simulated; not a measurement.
{"material": "amorphous SiO₂/largely crystalline HfO₂ with an oxide layer of 75% Mg and 25% W", "family": "dipole layers between amorphous silica and largely crystalline hafnia", "design": {"dopant": "Mg", "codopant": "W", "share": 25}, "added_cations_1e14_per_cm2": {"Mg": 5.44, "W": 1.81}, "method": "Learned potentials made this structure. NEP89 quenched the two films, and PET-MAD relaxed them, and then, with every mass set to 25 u, melted the middle of the stack at 5000 K, held it at 3200 K for 4.5 ps, cooled it to 1400 K in 9 ps and then to 100 K, and relaxed it. r²SCAN at 500 eV (PAW, Γ point, dipole correction) then relaxed it for up to 12 steps, towards 0.12 eV/Å. Atoms tagged 0 stayed where the potentials put them, and those tagged 2 moved as one body. The undoped stacks' and crystalline oxides' values were calculated beforehand in the DFT code, with the same PAW files. A threshold shift is the vacuum step of a blank, which is the same stack with a layer of HfO₂, less this stack's.", "check_against_measurements": "This method missed its check: for six elements, differences between mean shifts were 0.32 V off, where 0.25 was allowed and predicting no change gives 0.44. That supports a large change's direction, and not its size. The other quantities are unchecked. No measured shift was compared for W.", "limits": "There is no silicon channel, gate metal or fixed charge, and the layer was put at the interface by hand. The potentials have no explicit long-range electrostatics. PET-MAD's energies favour large dipoles more than r²SCAN's do, so it probably exaggerates differences between layers. The slab's free faces can set its gap. The melt's height is fixed by an assumed volume for each oxide, which the added thickness mostly repeats.", "note": "This is one small glass. Its step scatters from glass to glass by 0.6 to 1.2 V, depending on the layer, so only the mean of many is a prediction. A state's shares are as the DFT code divides it among the atoms, and another division would give other shares.", "zero_of_the_shifts": "The blank only adds HfO₂ to HfO₂, which should shift nothing, yet its vacuum step lies 0.26 ± 0.05 V from that of the stack with no layer, for an unknown cause. So the zero of these shifts is unsure by about that much, and those from the blank were mostly more negative than the measured ones. This layer's mean shift is negative from the blank and positive from the stack with no layer, so the calculation doesn't show which way it moves a threshold.", "threshold_shift_of_all_cells_V": {"mean": -0.252, "standard_error": 0.067, "cells": 127, "mean_from_the_stack_with_no_layer": 0.016}, "r2SCAN": {"vacuum_step_hafnia_less_silica_eV": 1.118, "slab_gap_eV": 1.336, "highest_filled_state_shares": {"O": 0.96, "Si": 0.0, "Hf": 0.04, "Mg": 0.0, "W": 0.0}, "lowest_empty_state_shares": {"O": 0.38, "Si": 0.01, "Hf": 0.02, "Mg": 0.01, "W": 0.57}, "threshold_shift_V": -2.084, "largest_force_left_eV_per_angstrom": 0.084, "dopants": {"Mg": {"effective_coordination_number": 4.24, "oxygen_bond_angstrom": 1.995, "share_of_its_oxygens_on_Si": 0.6, "share_of_its_oxygens_on_Hf": 0.44}, "W": {"effective_coordination_number": 4.42, "oxygen_bond_angstrom": 1.828, "share_of_its_oxygens_on_Si": 0.2, "share_of_its_oxygens_on_Hf": 0.6}}, "Si_O_Si_bridges": 41, "oxygens_on_one_Si": 14, "O_O_bonds": 0}, "HSE06_on_that_structure": {"vacuum_step_hafnia_less_silica_eV": 1.162, "slab_gap_eV": 2.325}, "structure_from_the_learned_potentials": {"cell_angstrom": [10.5, 10.5, 29.0], "elements": "O Si Si Si O O O Si O O O O O O O Si O O Si Si O O Si O O Si O O Si O Si O Si O Si O O O Si O O O O O Si Si O O O Si O O O O Si O O Si O O O O O Si O Si O Si Si Si O O O O Hf O O O Hf Hf O Hf O Hf Hf O O Hf O O O O Hf O O O O Hf Hf O O O Hf O O Hf O O O O Hf O Hf Hf O O Hf Hf Hf O O O O O O O O O Hf O O Hf Hf Hf Hf O O O O Hf O O O O Mg O O Mg W O O O O O O Mg O W Mg Mg Mg O O O", "tags": "00010101100101010011101101110001011110000001000010010101011110101100010112121211111222221212111212222222112122211212121121221211112122121122211111111111111111111111", "positions_angstrom": [[7.743, 0.365, 5.784], [9.655, 6.299, 8.402], [7.18, 1.645, 6.659], [8.355, 7.006, 11.275], [1.966, 5.513, 5.986], [2.66, 3.915, 9.939], [10.245, 7.582, 7.617], [2.446, 9.318, 10.565], [2.224, 0.381, 11.038], [6.762, 8.245, 5.589], [7.498, 1.3, 8.237], [10.162, 10.403, 10.696], [8.402, 5.485, 7.752], [6.627, 2.157, 11.305], [0.429, 5.288, 8.324], [8.854, 0.218, 14.125], [3.124, 0.401, 7.01], [3.268, 7.054, 7.748], [10.317, 9.352, 11.925], [2.349, 4.57, 11.353], [6.988, 7.739, 11.263], [9.973, 4.476, 6.032], [4.058, 6.927, 11.256], [2.539, 6.201, 11.365], [5.882, 6.712, 7.577], [8.414, 5.725, 13.987], [5.337, 0.078, 12.309], [7.185, 10.245, 10.361], [1.796, 0.036, 7.88], [5.55, 1.588, 6.459], [4.544, 6.226, 8.335], [1.285, 8.62, 11.592], [3.195, 3.532, 8.426], [9.181, 6.602, 9.928], [0.06, 3.172, 12.401], [0.792, 2.511, 13.694], [9.025, 3.233, 12.48], [1.057, 1.199, 8.774], [6.973, 10.341, 8.786], [4.412, 6.795, 5.45], [4.245, 4.676, 7.952], [9.366, 8.758, 5.598], [4.045, 2.17, 8.535], [3.195, 2.588, 14.967], [7.913, 9.271, 6.178], [8.308, 4.665, 6.355], [7.144, 5.593, 5.551], [2.264, 9.379, 8.926], [3.284, 3.896, 12.524], [2.872, 6.86, 6.17], [5.365, 10.351, 8.428], [4.717, 6.306, 9.922], [7.734, 9.245, 7.827], [3.759, 8.507, 10.953], [6.051, 6.814, 5.965], [0.565, 2.387, 11.066], [7.751, 3.126, 6.329], [6.755, 0.639, 11.662], [10.262, 10.149, 13.354], [5.821, 1.185, 14.674], [9.502, 7.95, 12.068], [1.903, 3.441, 7.414], [8.149, 5.657, 12.285], [0.908, 4.65, 6.892], [0.844, 4.626, 12.019], [5.147, 10.414, 13.916], [0.64, 10.018, 6.909], [0.274, 8.526, 6.418], [4.538, 0.976, 7.577], [0.838, 1.013, 10.358], [1.712, 7.989, 5.78], [8.472, 9.866, 15.437], [3.912, 7.066, 19.232], [2.248, 5.788, 21.729], [10.45, 2.654, 19.379], [10.221, 2.293, 21.522], [6.814, 7.464, 19.952], [2.248, 9.288, 21.732], [3.598, 2.645, 17.248], [6.759, 2.454, 19.069], [3.444, 4.544, 17.93], [7.612, 5.663, 19.456], [0.955, 0.856, 19.674], [3.714, 9.287, 23.129], [6.378, 0.544, 22.027], [7.494, 2.295, 21.73], [4.966, 5.793, 21.545], [6.378, 7.542, 22.028], [6.332, 6.112, 17.831], [5.009, 0.541, 23.502], [9.24, 6.391, 18.732], [7.824, 4.044, 23.546], [5.556, 7.836, 18.486], [1.196, 4.113, 19.844], [6.304, 4.181, 19.942], [7.491, 9.294, 21.732], [8.657, 3.557, 19.143], [3.714, 2.287, 23.129], [8.971, 2.292, 23.11], [10.263, 7.542, 23.477], [7.823, 0.545, 23.545], [10.219, 5.791, 21.522], [3.713, 5.787, 23.127], [4.966, 9.293, 21.546], [9.813, 1.558, 17.523], [0.12, 2.421, 15.776], [2.566, 7.537, 23.546], [0.543, 4.413, 15.753], [2.566, 4.037, 23.545], [5.009, 7.539, 23.502], [1.134, 0.537, 22.01], [10.019, 6.036, 14.027], [8.159, 0.078, 17.647], [1.134, 4.037, 22.007], [1.541, 2.46, 17.535], [2.566, 0.537, 23.55], [6.936, 2.738, 15.276], [8.971, 5.791, 23.11], [0.053, 7.732, 18.337], [9.808, 7.234, 16.31], [10.264, 4.039, 23.478], [7.453, 0.637, 19.428], [10.262, 0.542, 23.478], [5.009, 4.041, 23.504], [1.253, 7.324, 19.834], [4.967, 2.294, 21.546], [1.026, 0.688, 15.622], [1.439, 6.257, 17.441], [1.118, 0.308, 17.76], [1.555, 8.858, 17.156], [2.249, 2.286, 21.732], [2.49, 5.76, 19.345], [1.133, 7.538, 22.008], [8.97, 9.292, 23.11], [3.184, 9.162, 16.091], [7.493, 5.793, 21.73], [3.235, 0.325, 17.164], [8.878, 1.741, 14.797], [7.824, 7.542, 23.544], [6.378, 4.043, 22.028], [10.219, 9.292, 21.522], [5.207, 3.652, 16.021], [4.893, 2.12, 18.524], [7.268, 1.988, 17.096], [4.697, 5.598, 16.783], [9.821, 9.596, 18.211], [7.47, 6.947, 14.417], [2.099, 1.071, 14.019], [0.652, 6.23, 15.749], [6.795, 9.125, 17.426], [5.862, 3.746, 13.536], [8.052, 4.4, 14.848], [3.525, 10.248, 14.279], [7.854, 0.202, 12.847], [4.759, 6.565, 12.6], [7.289, 3.742, 12.015], [4.41, 7.766, 16.668], [4.172, 3.926, 14.18], [6.211, 7.676, 13.047], [0.894, 6.722, 12.678], [7.175, 8.414, 15.635], [5.77, 9.023, 14.405], [3.739, 5.426, 14.937], [1.714, 7.171, 14.628]]}, "structure_after_r2SCAN": {"cell_angstrom": [10.5, 10.5, 29.0], "elements": "O Si Si Si O O O Si O O O O O O O Si O O Si Si O O Si O O Si O O Si O Si O Si O Si O O O Si O O O O O Si Si O O O Si O O O O Si O O Si O O O O O Si O Si O Si Si Si O O O O Hf O O O Hf Hf O Hf O Hf Hf O O Hf O O O O Hf O O O O Hf Hf O O O Hf O O Hf O O O O Hf O Hf Hf O O Hf Hf Hf O O O O O O O O O Hf O O Hf Hf Hf Hf O O O O Hf O O O O Mg O O Mg W O O O O O O Mg O W Mg Mg Mg O O O", "tags": "00010101100101010011101101110001011110000001000010010101011110101100010112121211111222221212111212222222112122211212121121221211112122121122211111111111111111111111", "positions_angstrom": [[7.743, 0.365, 5.784], [9.655, 6.299, 8.402], [7.18, 1.645, 6.659], [8.377, 7.096, 11.236], [1.966, 5.513, 5.986], [2.701, 3.943, 9.924], [10.245, 7.582, 7.617], [2.483, 9.374, 10.558], [2.258, 0.442, 11.017], [6.762, 8.245, 5.589], [7.498, 1.3, 8.237], [10.198, 10.457, 10.661], [8.402, 5.485, 7.752], [6.891, 2.268, 11.128], [0.429, 5.288, 8.324], [9.022, 0.343, 14.056], [3.124, 0.401, 7.01], [3.268, 7.054, 7.748], [10.362, 9.423, 11.893], [2.473, 4.667, 11.321], [6.987, 7.784, 11.186], [9.973, 4.476, 6.032], [4.144, 7.028, 11.227], [2.63, 6.3, 11.271], [5.882, 6.712, 7.577], [8.57, 5.861, 13.941], [5.503, 0.278, 12.196], [7.286, 10.261, 10.331], [1.796, 0.036, 7.88], [5.55, 1.588, 6.459], [4.544, 6.226, 8.335], [1.319, 8.662, 11.542], [3.195, 3.532, 8.426], [9.201, 6.634, 9.906], [0.168, 3.285, 12.333], [0.981, 2.612, 13.554], [9.143, 3.403, 12.504], [1.057, 1.199, 8.774], [6.973, 10.341, 8.786], [4.412, 6.795, 5.45], [4.245, 4.676, 7.952], [9.366, 8.758, 5.598], [4.045, 2.17, 8.535], [3.433, 2.771, 14.836], [7.913, 9.271, 6.178], [8.308, 4.665, 6.355], [7.144, 5.593, 5.551], [2.264, 9.379, 8.926], [3.463, 4.05, 12.453], [2.872, 6.86, 6.17], [5.365, 10.351, 8.428], [4.78, 6.36, 9.902], [7.734, 9.245, 7.827], [3.826, 8.607, 10.935], [6.051, 6.814, 5.965], [0.555, 2.475, 10.972], [7.751, 3.126, 6.329], [6.946, 0.77, 11.576], [10.399, 10.219, 13.304], [6.043, 1.354, 14.554], [9.493, 8.074, 11.988], [1.903, 3.441, 7.414], [8.223, 5.77, 12.251], [0.908, 4.65, 6.892], [0.961, 4.717, 11.936], [5.35, 10.601, 13.801], [0.64, 10.018, 6.909], [0.274, 8.526, 6.418], [4.538, 0.976, 7.577], [0.858, 1.071, 10.357], [1.712, 7.989, 5.78], [8.628, 9.995, 15.352], [4.25, 7.174, 19.031], [2.67, 5.982, 21.496], [10.778, 2.835, 19.193], [10.643, 2.486, 21.29], [7.246, 7.668, 19.73], [2.671, 9.482, 21.499], [3.873, 2.816, 17.115], [7.024, 2.62, 18.984], [3.737, 4.697, 17.781], [7.97, 5.845, 19.214], [1.316, 1.037, 19.47], [4.137, 9.481, 22.897], [6.801, 0.738, 21.795], [7.916, 2.489, 21.498], [5.388, 5.987, 21.313], [6.801, 7.736, 21.795], [6.68, 6.371, 17.626], [5.432, 0.735, 23.27], [9.64, 6.466, 18.492], [8.247, 4.238, 23.314], [5.868, 8.056, 18.403], [1.546, 4.278, 19.626], [6.634, 4.41, 19.706], [7.914, 9.488, 21.5], [8.965, 3.703, 18.955], [4.136, 2.48, 22.897], [9.393, 2.486, 22.878], [10.686, 7.736, 23.244], [8.245, 0.739, 23.312], [10.642, 5.985, 21.29], [4.136, 5.981, 22.895], [5.388, 9.486, 21.314], [10.081, 1.69, 17.381], [0.361, 2.577, 15.664], [2.988, 7.73, 23.313], [0.766, 4.568, 15.551], [2.989, 4.231, 23.313], [5.432, 7.732, 23.27], [1.557, 0.731, 21.778], [10.16, 6.193, 13.893], [8.423, 0.248, 17.557], [1.557, 4.231, 21.775], [1.784, 2.64, 17.338], [2.988, 0.731, 23.318], [7.191, 2.879, 15.195], [9.393, 5.985, 22.877], [0.363, 7.896, 18.14], [10.112, 7.453, 16.127], [10.687, 4.233, 23.246], [7.715, 0.787, 19.336], [10.684, 0.736, 23.245], [5.432, 4.235, 23.271], [1.618, 7.538, 19.597], [5.389, 2.488, 21.314], [1.273, 0.854, 15.467], [1.776, 6.419, 17.205], [1.387, 0.453, 17.583], [1.85, 9.011, 16.949], [2.671, 2.48, 21.499], [2.788, 5.924, 19.167], [1.556, 7.732, 21.775], [9.392, 9.486, 22.878], [3.503, 9.353, 15.959], [7.916, 5.986, 21.498], [3.509, 0.511, 17.012], [9.097, 1.861, 14.694], [8.247, 7.736, 23.312], [6.801, 4.237, 21.796], [10.642, 9.486, 21.29], [5.451, 3.791, 15.889], [5.187, 2.275, 18.357], [7.539, 2.153, 17.001], [4.982, 5.824, 16.721], [10.1, 9.741, 18.047], [7.604, 7.077, 14.359], [2.352, 1.268, 13.907], [0.913, 6.384, 15.573], [7.002, 9.378, 17.32], [6.091, 3.927, 13.416], [8.264, 4.564, 14.856], [3.736, 10.433, 14.14], [8.034, 0.337, 12.756], [4.835, 6.668, 12.576], [7.44, 3.874, 11.9], [4.742, 7.981, 16.545], [4.415, 4.129, 14.094], [6.307, 7.761, 13.02], [1.017, 6.807, 12.568], [7.31, 8.557, 15.573], [5.944, 9.195, 14.288], [4.001, 5.61, 14.898], [1.943, 7.24, 14.363]]}, "run_times": ["melt and quench of 2 cells with the learned potential PET-MAD, 64 runs (164 atoms): 1,999 to 5,488 s each on 4 vCPUs (AMD EPYC, Intel Xeon).", "r²SCAN relaxation, 128 runs (164 atoms): 104 to 896 s each on 16 vCPUs (AMD EPYC, Intel Xeon).", "HSE06 single point, 4 runs (164 atoms): 408 to 715 s each on 16 vCPUs (AMD EPYC, Intel Xeon)."]}